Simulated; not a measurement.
{"formula": "Ca2Si", "space_group": "Fm-3m", "property": "phonon spectrum", "method": {"name": "harmonic phonons by finite displacements in r²SCAN", "program": "The DFT code for the forces and phonopy 4.13 for the interpolation, with our own scripts for the force constants and sums", "known_error": "In our tests of r²SCAN on insulators without moments, the highest optical frequency at Γ, without any longitudinal shift, was typically 1.3% from the measured one (91 crystals) and the entropy at 298 K 1.2% (62), with nine in ten within about 6 and 4%, but one soft polar mode was 30% too low."}, "notes": ["The force constants are from frozen waves at 8 distinct wavevectors, on a superlattice that is at least 20 Å across.", "The LO–TO splitting is from Born charges and ε∞ found by perturbation theory with r²SCAN.", "The optical frequencies at Γ are without the shift of the longitudinal modes.", "The sums over the modes are given whether or not the crystal survives to each temperature, and leave out anharmonicity and thermal expansion.", "An instability between the calculated wavevectors could be missed, as could a weak one to a uniform strain.", "The Debye temperature is that of a Debye spectrum with the same mean frequency, and can lie far from the usual one, which rests on the sound waves.", "The dispersion's lines are in the reciprocal axes of the conventional cell, and run from Γ up to the wave that doubles the primitive cell. A point with * is interpolated, which is least sure for the lowest branches, and can make a real mode imaginary. At ζ = 0 the longitudinal modes have their shift for that direction."], "values": {"has_imaginary_modes": false, "highest_frequency_cm-1": 292, "optical_frequencies_at_gamma_cm-1": [194, 194, 194, 227, 227, 227], "highest_longitudinal_frequency_at_gamma_cm-1": 292, "frequencies_at_zone_boundary_cm-1": {"X": [79, 107, 107, 177, 177, 223, 223, 245, 248], "L": [119, 119, 150, 165, 165, 193, 219, 219, 249]}, "dispersion_cm-1": {"(ζ, 0, 0)": {"ζ = 0": [0, 0, 0, 194, 194, 194, 227, 227, 292], "ζ = 1/4*": [38, 38, 77, 182, 192, 192, 227, 227, 290], "ζ = 1/2": [71, 71, 147, 148, 189, 189, 224, 224, 286], "ζ = 3/4*": [96, 96, 103, 183, 183, 204, 223, 223, 274], "ζ = 1": [79, 107, 107, 177, 177, 223, 223, 245, 248]}, "(ζ, ζ, 0)": {"ζ = 0": [0, 0, 0, 194, 194, 194, 227, 227, 292], "ζ = 1/4*": [54, 70, 97, 178, 183, 193, 226, 226, 284], "ζ = 1/2": [88, 129, 145, 155, 167, 196, 220, 228, 264], "ζ = 3/4*": [87, 115, 123, 165, 185, 221, 221, 238, 241], "ζ = 1": [79, 107, 107, 177, 177, 223, 223, 245, 248]}, "(ζ, ζ, ζ)": {"ζ = 0": [0, 0, 0, 194, 194, 194, 227, 227, 292], "ζ = 1/8*": [40, 40, 59, 190, 191, 191, 226, 226, 289], "ζ = 1/4": [77, 77, 113, 179, 183, 183, 224, 224, 280], "ζ = 3/8*": [106, 106, 148, 173, 173, 176, 220, 220, 263], "ζ = 1/2": [119, 119, 150, 165, 165, 193, 219, 219, 249]}}, "density_of_states": {"bin_width_cm-1": 20, "percent_of_modes": [0, 0, 1, 2, 9, 10, 8, 6, 11, 15, 4, 22, 6, 4, 1]}, "mean_frequency_cm-1": 176, "mean_frequency_by_element_cm-1": {"Ca": 156, "Si": 215}, "debye_temperature_of_the_mean_frequency_K": 337, "widest_gap_cm-1": 0, "zero_point_energy_meV_per_atom": 32.7, "vibrational_free_energy_meV_per_atom": {"50 K": 32, "100 K": 29, "200 K": 13, "298 K": -15, "600 K": -143, "1000 K": -371}, "vibrational_entropy_J_per_K_mol_atoms": {"50 K": 2.2, "100 K": 9.4, "200 K": 22.4, "298 K": 31.4, "600 K": 48.3, "1000 K": 60.9}, "isochoric_heat_capacity_J_per_K_mol_atoms": {"50 K": 5.7, "100 K": 15.1, "200 K": 21.7, "298 K": 23.4, "600 K": 24.5, "1000 K": 24.8}, "isochoric_specific_heat_at_298_K_J_per_g_K": 0.648, "mean_on_site_force_constant_N_per_m": {"Ca": 63, "Si": 80}, "rms_displacement_along_one_axis_at_298_K_Å": {"Ca": 0.108, "Si": 0.095}, "rms_displacement_along_one_axis_at_0_K_Å": {"Ca": 0.055, "Si": 0.056}}, "structure": {"cell": {"a": 7.16}, "sites": [["Ca", "8c", 0.25, 0.25, 0.25], ["Si", "4a", 0, 0, 0]], "relaxed_in": "r²SCAN", "starting_structure": "a calculated one from the Materials Project"}, "ground_state": {"method": "r²SCAN", "program": "dft", "energy_above_hull_meV_per_atom": 0, "magnetic_order": "none"}, "notes_on_the_results": {"notes": ["The zone's boundary is listed only where a wave doubles the cell. The softest mode there has 100% of its kinetic energy on Ca, and moves the atoms mostly along the wavevector. Ca moves furthest.", "The spectrum has no gap wider than 6 cm⁻¹.", "The remaining notes are on the crystal's structure and ground state.", "At its size, the gap in r²SCAN is typically 20 to 40% too narrow, by our tests, and can be under half the real one."]}, "run_times": {"this_property": ["r²SCAN single point, 6 runs: from 5 s (3 atoms, 8×8×8 k-mesh) to 44 s (6 atoms, 256 k-points) on 4 vCPUs (Intel Xeon), summing to 2.9 min.", "r²SCAN single point, 9 runs (12 atoms, 128 k-points): 11 to 36 s each on 16 vCPUs, summing to 3.8 min.", "r²SCAN DFPT permittivity and Born charges with their ground state (3 atoms, 432 k-points, further k-points of its own for the field's response): 14 s on 4 vCPUs (Intel Xeon).", "phonopy, phonon spectrum and thermal properties from given force constants (3 atoms): 2 s on 4 vCPUs (AMD EPYC).", "phonopy, phonon density of states from given force constants (3 atoms): 3 s on 4 vCPUs (AMD EPYC).", "phonopy, phonon dispersion from given force constants (3 atoms): 2 s on 4 vCPUs (AMD EPYC).", "Together these used 73 vCPU-minutes."]}}